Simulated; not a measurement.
{"step": "MoO2Cl2* → MoOCl2* + O*", "covered_by": "H*, 12 in the cell, or 10.8 a nm²", "face": "Mo(321)", "about": "Part of a network of reactions for the thermal atomic layer deposition of Mo on itself. The slab was cut from the crystal at rev-vdW-DF2's lattice (a = 3.149 Å), and is 8.2 Å thick, with its lowest 45% of atoms held. It has narrow (110) terraces, between close-packed steps. In rev-vdW-DF2's tests of this slab with Cl, CO and an adatom, a finer k-mesh than the energies' moved an energy of adsorption by up to 0.02 eV (0.9%), a wider cell (where the site was the same) by 0.010 eV (0.5%), and more held layers by 0.007 eV (0.4%), where the percentages are of those energies' mean size.", "method": "Plane-wave PAW DFT in our DFT code. rev-vdW-DF2 made the structures and vibrations, from starts that learned potentials proposed, and r²SCAN+rVV10, optB88-vdW and RPBE are single points on those structures. optB88-vdW is close kin to rev-vdW-DF2, so their agreement shows little. RPBE has no dispersion, so it binds large fragments too weakly, to the slab and to each other. A star marks what is adsorbed. Energies are electronic, with no zero-point energy unless they say so. PET-MAD ran with D3 dispersion. The slab is Mo66, with its lowest 30 atoms held, in a cell of 1.11 nm² by 25 Å, with a dipole correction. Its k-mesh is 2×2 shifted for structures and 3×3 for energies, which are extrapolated from a Gaussian smearing of 0.2 eV. Each energy had a search for lower electronic states. rev-vdW-DF2's also tested for a magnet, and the other methods have spin only where it found one. In a bond or a structure the slab's atoms are marked (s) and the layer's (l), and z is from the slab's highest atom under the layer alone. Atoms count as bonded within 1.22 times the sum of their covalent radii plus 0.1 Å, and hollows of different stacking aren't told apart. Wavenumbers are with the slab held still, so by the reduced mass the stretch of a bond to one of its atoms is too low, by up to about half where that atom is much the lighter. The layer is held still too, so the stretch of a heavy atom's bond to one of its light atoms can be several times too low. The layer's copies are spectators, and whatever the equation names is added to them. Every structure has that same count, which stay whole on the slab but are arranged anew, and its energy is taken against the layer alone, as its own search arranged it, which needn't be the lowest way. What is added can squeeze the spectators into the rest of a small cell, which can cost more than on a wide face at this coverage. Only a metal atom that is added, bare or in a complex, may bond to spectators, and not if one of its ligands is their like. Any other bond to one counts as another species, and so as another step. Whether such a layer would form, or last at a process's temperature, isn't tested here. Each reactant and product is at its lowest found, in a cell of its own with the whole layer. But MoO2Cl2* was sought by landing the free molecule, so a lower form may lie behind a barrier. A path may pass through such a form, and the values still count from the given one.", "the_layer_alone_in_rev-vdW-DF2": {"copies_by_their_bonds": {"H to 3 Mo": 6, "H to 2 Mo": 6}}, "search": "The learned potential PET-MAD began 18 scans and 40 guesses with the bonds half made, tried tops in 64 further arrangements of the spectators, and refined the lowest. DFT tried 2 of its lowest paths, and a lower one may exist. Moves between sites, of the spectators too, are taken to be faster than the step.", "known_errors": ["Against 15 barriers of small molecules on Ru, Rh, Ir and NiAl, derived from measurements (three are those of functionals that match molecular beams, one of them RPBE), the mean absolute error was 0.41 eV (46% of the mean size) in rev-vdW-DF2, 0.50 (55%) in r²SCAN+rVV10, 0.35 (39%) in optB88-vdW and 0.16 (18%) in RPBE. On average rev-vdW-DF2 put the 7 from the gas 0.56 eV (77%) too low, the 5 splittings on the surface 0.29 eV (31%) too low and the 3 recombinations 0.28 eV (22%) too high. In rev-vdW-DF2, 29 differences between them of over 0.2 eV (0.87 on average) were 58% off, and 86% had the right sign. So rev-vdW-DF2 missed our pass mark (0.2 eV and 25%, with differences under 50% off and 85% right in sign). RPBE met it. Trends between faces are barely tested. No measured case had a halogen, a precursor or a large ligand, or was on Mo or a silicide.", "In all 26 whole reactions that were checked against tabulated enthalpies (of metal halides, carbonyls and RuO₄), all four methods put the way from the gaseous precursor to the film too far uphill, by a mean 1.6 to 1.9 eV a molecule (47% to 57% of the mean size). Their spread doesn't show this error, and how it's shared among the steps is unknown.", "That check is of clean faces. Among spectators only two values were checked, water's binding among O on Ru and CO's barrier to burning among O on Rh (with 0.44 of a layer, against the measured 0.5), and the mean absolute error was 0.18 eV (20% of the mean size) in rev-vdW-DF2, 0.33 (37%) in r²SCAN+rVV10, 0.18 (21%) in optB88-vdW and 0.27 (30%) in RPBE. These are too few for a pass.", "A lower arrangement may exist. A fragment that is no step's reactant has seldom had such a start.", "Of 161 random states and tops on covered faces, a search twice as long from another seed found one lower by over 0.1 eV for 29 (18%), by 1.12 eV at most, and only a higher one for 25. It found one for 1 of the 2 that had none.", "In 14 random cases with no spin in the narrower cells, VASP's r²SCAN+rVV10 gave the saddles' heights over their two ends within 0.008 eV of this program's on average (1.0% of their mean size), and 0.04 eV at worst."], "outcome": "The top is a saddle that was converged on DFT's forces, with a negative curvature along its mode. DFT relaxations from its two sides gave the structures before and after it. Those could stop at 0.05 eV/Å, so either may be a shelf and no true minimum.", "top_above_the_reactants_eV": {"covered": {"optB88-vdW": 0.44, "RPBE": 0.35}, "clean": {"rev-vdW-DF2": 0.28, "r²SCAN+rVV10": 0.25, "optB88-vdW": 0.29, "RPBE": 0.3}}, "top_above_the_free_molecule_eV": {"covered": {"rev-vdW-DF2": -4.05, "r²SCAN+rVV10": -4.53, "optB88-vdW": -3.83, "RPBE": -1.76, "range": "2.77 eV, 78% of their mean size (0.70 eV without RPBE)", "signs": "agree"}, "clean": {"rev-vdW-DF2": -5.89, "r²SCAN+rVV10": -6.57, "optB88-vdW": -5.8, "RPBE": -3.85}}, "rise_of_the_top_from_the_clean_face_eV": {"rev-vdW-DF2": 1.84, "r²SCAN+rVV10": 2.04, "optB88-vdW": 1.97, "RPBE": 2.09, "range": "0.25 eV, 13% of their mean size (0.20 eV without RPBE)", "signs": "agree"}, "entrance": "PET-MAD pressed the molecule through the layer onto the slab and lifted it off in several ways, and DFT relaxed only the highest point of the lowest one or two, with the height of its centre held and springs that keep its bonds from stretching far, which can raise it. A point whose layer then moved by over 0.8 Å is passed over, so the easiest way in may be lower. It lay 3.7 Å from the slab, and at -0.41 eV against the free molecule in rev-vdW-DF2. So no clear barrier over the gas was seen, but the potential may hide one further in.", "rates": {"about": "By transition-state theory, at kT/h over the highest in free energy of the top and the two sides, with no tunnelling, diffusion or count of equivalent paths. Where two fragments meet, a constant is per site, and is to be multiplied by both coverages. The adsorbate's atoms vibrate harmonically on a rigid slab, with imaginary modes and those under 50 cm⁻¹ raised to that, which understates the entropy of what is loosely bound. They leave out the layer's own vibrations and the entropy of its arrangements. The products apart have no energy here, so no rise to them is counted.", "°C": [200, 300, 400], "forward": {"rev-vdW-DF2_zero_point_change_to_the_top_eV": -0.03, "rev-vdW-DF2_prefactor_over_the_top_at_300_°C_per_s": "1.3e+13", "log10_rate_constant_per_s": {"rev-vdW-DF2": [8.4, 9.3, 9.9], "r²SCAN+rVV10": [8.3, 9.2, 9.8], "optB88-vdW": [8.6, 9.5, 10.0], "RPBE": [9.6, 10.3, 10.7], "range": [1.3, 1.1, 0.9], "range_without_RPBE": [0.3, 0.3, 0.2]}}, "from_the_gas": {"about": "Of an ideal gas that is trapped at every collision, and then either leaves or takes this step, on 15 sites a nm². It assumes a free way to where the path begins, which may be a ready hole in the layer, so the real chance may be orders of magnitude lower.", "collisions_per_site_and_s_at_10_Pa": [5700.0, 5200.0, 4800.0], "log10_chance_per_collision_if_the_way_in_is_free": {"rev-vdW-DF2": [0.0, 0.0, 0.0], "r²SCAN+rVV10": [0.0, 0.0, 0.0], "optB88-vdW": [0.0, 0.0, 0.0], "RPBE": [0.0, 0.0, 0.0], "range": [0.0, 0.0, 0.0], "range_without_RPBE": [0.0, 0.0, 0.0]}}}, "in_rev-vdW-DF2": {"apart": {"MoO2Cl2*": "Mo to 6 Mo; Cl to 1 Mo (×2); O to 2 Mo; O to 3 Mo"}, "along_the_path": {"before": {"eV_against_the_top_on_the_structures_mesh": -0.17, "parting_Mo1–O4_Å": 2.04, "bonded": "Mo to 5 Mo; Cl to 1 Mo; Cl to 3 Mo; O to 2 Mo; O to 3 Mo"}, "top": {"eV_against_the_top_on_the_structures_mesh": 0.0, "parting_Mo1–O4_Å": 2.44, "bonded": "Mo to 6 Mo; Cl to 1 Mo; Cl to 2 Mo; O to 2 Mo; O to 3 Mo"}, "after": {"eV_against_the_top_on_the_structures_mesh": -0.31, "parting_Mo1–O4_Å": 3.29, "bonded": "Mo to 6 Mo; Cl to 1 Mo; Cl to 2 Mo; O to 2 Mo; O to 3 Mo"}}, "at_the_top": {"bonds_to_the_slab_Å": {"Mo1–Mo(s)": [2.58, 2.64, 2.66, 2.87, 3.15, 3.36], "Cl2–Mo(s)": [2.54], "Cl3–Mo(s)": [2.63, 2.75], "O4–Mo(s)": [1.93, 2.08], "O5–Mo(s)": [2.06, 2.13, 2.16]}, "own_bonds_Å": {"Mo1–Cl2": 2.42, "Mo1–Cl3": 2.58, "Mo1–O4": 2.44, "Mo1–O5": 2.06}, "bader_charge_e": -2.31, "bader_charges_e": {"Mo1": 0.89, "Cl2": -0.55, "Cl3": -0.55, "O4": -1.01, "O5": -1.09}, "work_function_eV": {"the_layer_alone": 5.1, "with_it": 5.16}, "wavenumbers_cm-1": "128i 66 104 133 150 157 184 192 228 270 301 387 457 501 565", "to_the_nearest_spectators_Å": ["Cl2–H(l) 2.65", "O4–H(l) 2.82", "O5–H(l) 2.87"], "structure_Å": "Mo1 0.00 0.00 0.74; Cl2 -1.87 0.58 2.17; Cl3 1.47 1.84 1.78; O4 0.13 -2.36 1.35; O5 1.87 -0.65 0.16; Mo(s) 0.92 -1.39 -1.60; Mo(s) -1.09 0.51 -1.54; Mo(s) -0.13 3.00 -0.77; Mo(s) 1.86 1.20 -0.74; Mo(s) -3.07 -0.27 0.09; Mo(s) -1.26 -2.21 0.01; Mo(s) 2.78 3.50 0.02; Mo(s) 0.91 -3.81 0.07; Mo(s) 3.81 -0.78 -0.76; H(l) -3.28 1.67 0.21; H(l) -0.65 -4.92 0.50; H(l) 4.00 -2.55 -0.05"}}, "doubts": ["Some of these results are doubtful; see the notes after them."], "notes_on_the_results": {"doubts": ["MoO2Cl2* has a pose 0.28 eV lower in rev-vdW-DF2 that counts as broken, though its Mo–Cl distance is only 3.29 Å, so its energy depends on where a bond is taken to end.", "In rev-vdW-DF2 2 of 5 starts of MoO2Cl2* didn't stay as they were. The lowest of those became MoO2Cl* + Cl*, 0.28 eV below the given state, which may be short-lived.", "On PET-MAD 12 of 56 starts of MoO2Cl2* broke up, so it may split where it reaches the slab, as most of those starts put it in a ready hole in the layer. Its state is only the lowest that stayed whole.", "In rev-vdW-DF2 2 of 5 starts of MoO2Cl2* on the clean face didn't stay as they were. The lowest of those became MoO2Cl* + Cl*, 0.04 eV above the given state, which may be short-lived.", "On PET-MAD 71 of 112 starts of MoO2Cl2* on the clean face broke up, so it may split as it lands. Its state is only the lowest that stayed whole."]}, "run_times": ["a search for a fragment's layers with the learned potential PET-MAD (92 atoms): 1,230 s on 16 vCPUs (AMD EPYC).", "anneals by molecular dynamics, and relaxations with a learned potential, and not DFT (78 atoms): 112 s on one shared H100.", "relaxations with a learned potential, and not DFT (78 atoms): 1 s on one shared H100.", "rev-vdW-DF2 relaxation of a slab in our DFT code, 5 runs (78 atoms): 54 to 80 s each on 16 vCPUs (AMD EPYC).", "rev-vdW-DF2 single point on a slab in our DFT code, with a search for lower electronic states, 4 runs (78 to 83 atoms): 27 to 554 s each on 16 vCPUs (AMD EPYC).", "a search for a fragment's poses with the learned potential PET-MAD (71 atoms): 1,228 s on 16 vCPUs (AMD EPYC).", "a search for a step's saddles with the learned potential PET-MAD, 2 runs (71 to 83 atoms): 833 to 1,346 s each on 16 vCPUs (AMD EPYC).", "a search for a fragment's poses among spectators with the learned potential PET-MAD (83 atoms): 750 s on 16 vCPUs (AMD EPYC).", "rev-vdW-DF2 search for a saddle and its ends in our DFT code, with the learned potential PET-MAD choosing the steps (83 atoms): 1,687 s on 16 vCPUs (Intel Xeon).", "r²SCAN+rVV10 single point on a slab in our DFT code, with a search for lower electronic states, 2 runs (78 to 83 atoms): 158 to 175 s each on 16 vCPUs (AMD EPYC).", "optB88-vdW single point on a slab in our DFT code, with a search for lower electronic states, 2 runs (78 to 83 atoms): 50 to 53 s each on 16 vCPUs (AMD EPYC).", "RPBE single point on a slab in our DFT code, with a search for lower electronic states, 2 runs (78 to 83 atoms): 43 to 73 s each on 16 vCPUs (AMD EPYC, Intel Xeon).", "rev-vdW-DF2 force constants of an adsorbate by finite differences in our DFT code (83 atoms): 668 s on 16 vCPUs (AMD EPYC)."]}